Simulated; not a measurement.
{"formula": "CsNaGa2H8", "space_group": "R-3", "property": "Bader charges", "method": {"name": "r²SCAN, with Bader's analysis of the density", "program": "our DFT code", "known_error": "In our tests on over 100 crystals, our DFT code's and VASP's mean charges of an element differed by 0.01 e in the median, and by about 0.3 e at most, in perchlorates, where our DFT code's match a calculation with all the electrons."}, "notes": ["A Bader charge is not an oxidation state: in a salt it's usually smaller, and in an alloy it also counts how the atoms share the space.", "Our own script averages the atoms' charges, and gives any maximum of the density on a bond between two like atoms of a non-metal or metalloid to those atoms.", "The remaining notes are on the crystal's structure and ground state.", "The gap in r²SCAN is typically 20 to 30% too narrow, by our tests."], "structure": {"cell": {"a": 5.307, "c": 24.59}, "sites": [["Cs", "3a", 0, 0, 0], ["Na", "3b", 0, 0, 0.5], ["Ga", "6c", 0, 0, 0.2417], ["H", "6c", 0, 0, 0.3066], ["H", "18f", 0.0114, 0.2898, 0.2224]], "relaxed_in": "r²SCAN", "starting_structure": "a calculated one, made by putting other elements into a structure from the Materials Project or the Crystallography Open Database and relaxing it with the learned potential PET-OMat"}, "values": {"mean_charges_e": {"Cs": 0.85, "Na": 0.88, "Ga": 1.07, "H": -0.48}, "mean_basin_volumes_Å3": {"Cs": 39.2, "Na": 10.5, "Ga": 17.5, "H": 14.2}}, "ground_state": {"method": "r²SCAN", "program": "our DFT code", "energy_above_hull_meV_per_atom": 5, "magnetic_order": "none"}, "run_times": {"this_property": ["Our DFT code, r²SCAN single point with Bader charges (12 atoms, 196 k-points): 18 s on 4 vCPUs (Intel Xeon)."]}}